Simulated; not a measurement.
{"formula": "Rb2Mn(SO4)F3", "space_group": "P2_1/c", "property": "orbital make-up of the electronic states", "method": {"name": "r²SCAN+U (U = 1.7 eV on Mn), with Löwdin's projections of the states", "program": "our DFT code", "known_error": "In our tests on eleven compounds of Cr to Ni, VASP's U, which acts on other orbitals than our DFT code's, gave the d states 1 to 9 points more of the valence edge, in one made the lowest empty state another band's, and moved the d states' centre up by up to 0.4 eV and the anion's p down by up to 0.6 in the five where those were compared, while another choice of orbitals often changes a share by 10 to 60% of itself."}, "notes": ["Our DFT code projects the states on free atoms' orbitals, made orthogonal by Löwdin's method, and our own script averages over energy, so counts and shares are approximate.", "A shell's centre is the mean energy of the middle 80% of its filled states, over all its element's atoms, and its marks are the means around their 10% and 90% points. Its count includes its share of the bonds, so a formally empty shell has one too.", "What a shell has below the lowest energy that is counted, as in the 2s bands of N, O and F, is left out, so its count can be short.", "Energies are from the valence-band top, and states are counted down to −12 eV, or −17 for Rb 4p. A shell may have gaps between its marks, so its centre is a mean and needn't be a level. Weight in a distant band can pull a mark far out, and the centre too.", "The U lowers the filled states of the shell that it acts on and raises the empty ones, so these figures depend on its size.", "The shares of the highest filled and the lowest empty state are means over any states that are degenerate with them. Those within 0.3 eV can differ, since a flatter band nearby can outweigh that state.", "The rest of the states lies in shells that aren't named, such as most elements' outer s, or in no orbital, as between the atoms. Most metals' empty p shells aren't projected on, so their neighbours' counts and shares take in part of that weight.", "These states are calculated without spin–orbit coupling, which would split Rb 4p.", "The remaining notes are on the crystal's structure and ground state.", "In our tests on oxides, the gap in r²SCAN with a U missed measured ones by 0.5 eV on average, and was about as often too wide as too narrow.", "r²SCAN+U can choose the wrong magnetic order, or give one to a crystal that really has none."], "caution": "The crystal's structure or ground state is in some doubt; see the notes after the results.", "structure": {"cell": {"a": 7.322, "b": 11.139, "c": 8.813, "beta": 92.64}, "sites": [["Rb", "4e", 0.1967, 0.19, 0.3267], ["Rb", "4e", 0.2961, 0.6897, 0.8222], ["Mn", "2a", 0, 0, 0], ["Mn", "2b", 0.5, 0, 0], ["S", "4e", 0.2502, 0.0013, 0.6957], ["O", "4e", 0.106, 0.0561, 0.788], ["O", "4e", 0.175, 0.5971, 0.103], ["O", "4e", 0.3353, 0.0953, 0.6076], ["O", "4e", 0.394, 0.5552, 0.3043], ["F", "4e", 0.0274, 0.6587, 0.455], ["F", "4e", 0.239, 0.0036, 0.1011], ["F", "4e", 0.4793, 0.1583, 0.9448]], "relaxed_in": "r²SCAN+U (U = 1.7 eV on Mn)", "starting_structure": "a measured one from the Crystallography Open Database"}, "values": {"filled_shells": {"Rb 4p": {"electrons_per_atom": 6.0, "centre_eV": -8.78, "lower_mark_eV": -9.0, "upper_mark_eV": -8.4}, "Mn 3d": {"electrons_per_atom": 4.8, "centre_eV": -3.66, "lower_mark_eV": -5.8, "upper_mark_eV": -1.0}, "S 3p": {"electrons_per_atom": 1.2, "centre_eV": -6.47, "lower_mark_eV": -7.7, "upper_mark_eV": -4.0}, "O 2p": {"electrons_per_atom": 4.9, "centre_eV": -3.27, "lower_mark_eV": -7.4, "upper_mark_eV": -0.9}, "F 2p": {"electrons_per_atom": 5.7, "centre_eV": -3.72, "lower_mark_eV": -5.4, "upper_mark_eV": -2.3}}, "shares_within_0.3_eV_of_the_valence_band_top_percent": {"O 2p": 46, "Mn 3d": 39, "F 2p": 11, "the rest": 3}, "shares_within_0.3_eV_of_the_conduction_band_bottom_percent": {"Mn 3d": 62, "F 2p": 24, "O 2p": 9, "the rest": 5}, "shares_of_the_highest_filled_state_percent": {"O 2p": 48, "Mn 3d": 37, "F 2p": 12, "the rest": 3}, "shares_of_the_lowest_empty_state_percent": {"Mn 3d": 63, "F 2p": 26, "O 2p": 5, "the rest": 5}}, "ground_state": {"method": "r²SCAN+U", "program": "our DFT code", "energy_above_hull_meV_per_atom": 0, "magnetic_order": "antiferromagnetic"}, "notes_on_the_results": {"notes": ["The highest energy at which Rb 4p holds most of the states is −8.49 eV, and the next band begins 0.85 eV above that.", "The remaining notes are on the crystal's structure and ground state.", "The electrons with a U may settle in several states, and this is the lowest that a search found in this cell."]}, "run_times": {"this_property": ["Our DFT code, r²SCAN+U single point with density of states (44 atoms, 36 k-points, 280-point k-mesh for the density of states, spin-polarised): 8.2 min on 16 vCPUs (AMD EPYC)."]}}